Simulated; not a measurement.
{"formula": "Hf5Cu3", "space_group": "P4/mmm", "property": "optical response and colour of a metal", "method": {"name": "r²SCAN", "program": "dft", "known_error": "In our tests on 21 metals, its reflectance near 633 nm missed the measured one by 4 percentage points in the median, but by 19 to 28 in copper, TiN and AuAl₂, and in an earlier test by 38 in VN."}, "notes": ["The spectrum is that of independent particles, without local fields or spin–orbit coupling. The free electrons' damping isn't calculated, but taken as 0.1 eV. The transitions between bands are smeared by 0.1 eV, and their lifetimes, which would smooth peaks and dips, are left out.", "A reflectance is a flat surface's at normal incidence, and the colour is that of its mirror reflection in daylight. They and ε are means over polarisations. The film is free-standing and has that mean ε, and the sunlight is AM1.5G. The sphere is far smaller than the wavelength, and a value for a range is a mean over photon energy. The dip is the lowest clear local minimum from 390 to 750 nm, and its place is only rough.", "r²SCAN puts the filled d bands of Cu too high, so any transitions from them begin too low, in a true metal by some tenths of an eV. These are the figures of the magnetic order that is given, and can change much with that order. The plasma energy and colour can be far off if the moments are false.", "The lowest plasmon is taken as the first energy at which ε₁ rises through zero with an ε₂ under 2, or under 5 if that zero is sharp. The strongest peak of energy loss can lie far higher. Over 8 eV ε₁ often grazes zero, so the plasmon can be many eV wide, and another zero could have counted. Its energy hasn't been tested against measurement."], "caution": "The crystal's structure or ground state is in some doubt; see the notes after the results.", "structure": {"cell": {"a": 3.162, "c": 14.477}, "sites": [["Hf", "1a", 0, 0, 0], ["Hf", "2g", 0, 0, 0.2355], ["Hf", "2h", 0.5, 0.5, 0.3799], ["Cu", "1b", 0, 0, 0.5], ["Cu", "2h", 0.5, 0.5, 0.1124]], "relaxed_in": "r²SCAN", "starting_structure": "a calculated one from the Alexandria database"}, "values": {"unscreened_plasma_energy_of_free_electrons_eV": 3.29, "least_unscreened_plasma_energy_over_polarisations_eV": 2.61, "polarisation_of_plasmon_and_onset": "across c", "lowest_plasmon_eV": 16.08, "interband_onset_eV": null, "reflectance_percent": {"450 nm": 53, "550 nm": 52, "633 nm": 47, "650 nm": 49}, "permittivity_at_633_nm": {"ε1": 2.6, "ε2": 15}, "dip_in_reflectance": {"wavelength_nm": 620, "reflectance_percent": 46}, "interband_ε2": {"0.5 eV": 74, "0.75 eV": 49, "1 eV": 37, "1.25 eV": 27, "1.5 eV": 23, "2 eV": 15, "3 eV": 15, "5 eV": 9.5}, "colour_CIELAB": {"L*": 77, "a*": -4, "b*": -2, "C*": 5}, "sunlight_absorbed_by_an_opaque_piece_percent": 43, "daylight_through_a_10_nm_film_percent": 23, "width_of_hyperbolic_range_eV": 0.0, "absorption_of_a_small_sphere_in_water_um2_per_um3": {"400 to 700 nm": 14, "700 to 1350 nm": 5.8}, "mean_interband_ε2_from_800_to_2500_nm": 39}, "ground_state": {"method": "r²SCAN", "program": "dft", "energy_above_hull_meV_per_atom": 33, "magnetic_order": "ferromagnetic", "kind_of_order_is_decided_in_this_method": false}, "notes_on_the_results": {"notes": ["The free electrons' plasma energy is 3.29 eV (3.6 across c and 2.6 along c). The plasmon is given for light polarised across c, where the crystal conducts best. That polarisation's ε₁ first rises through zero at 1.58 eV, but with an ε₂ of 19 that is too damped to count as a plasmon. The lowest zero that is sharp, or has little loss, is the plasmon at 16.08 eV.", "Up to 8 eV, the mean ε₂ of the transitions between bands has a local peak of 21 at 2.4 eV. For light polarised across c, the ε₂ of the transitions between bands is already over 1 at 0.3 eV, the lowest energy that is looked at, so no onset is given. A clear window, in which it stays under 1 just above the plasmon, is looked for only where the plasmon lies under 5 eV.", "At 633 nm, by axis, ε is 5.2 + 14i across c and −2.7 + 18i along c. Depending on the polarisation, it reflects 43% across c and 55% along c, a contrast of 12 points.", "Between 0.5 and 5 eV, a small sphere of it in water absorbs with its most prominent peak at 1.92 eV, where its cross-section for each volume is 11 μm² per μm³ and ε is 4.1 + 14i for the polarisation that absorbs most. By 5 eV that cross-section has risen further, to 49. The sphere's plasmon needs ε₁ near −3.5 and a small ε₂.", "From 3.89 eV to 5.48 eV, ε₁ is negative for one polarisation and positive for another, and that is the widest of several such stretches. But to count as hyperbolic it has to be larger in size than ε₂ in both, and no such range is 0.05 eV wide. Within that stretch it comes nearest at 5.08 eV, where ε is −0.91 + 9.1i across c and 1.3 + 9.8i along c.", "The remaining notes are on the crystal's structure and ground state.", "The magnetic order is undecided, since the lowest states are too close to rank with confidence. DFT often gives a metal weak moments that the real one lacks, so this one's may not be real."]}, "run_times": {"this_property": ["r²SCAN single point with independent-particle optics (8 atoms, 676 k-points, 338-point k-mesh for the optics, 163 bands, k·p interpolation between the k-points, spin-polarised): 4.5 min on 4 vCPUs (Intel Xeon)."]}}